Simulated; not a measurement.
{"formula": "Mg5TeSe4", "space_group": "I-4m2", "property": "Seebeck coefficient against doping and temperature", "of": {"carriers": "holes"}, "method": {"name": "Boltzmann equation at a constant relaxation time, on HSE06's bands with spin–orbit coupling, as our own script fitted them to its levels and r²SCAN's", "program": "The DFT code and BoltzTraP2 26.3.1", "known_error": "In our only tests with gaps over 1 eV in r²SCAN, on three oxides and TiCoSb, whose gaps reach 2.2 eV, it fell short of all 14 measured coefficients, typically by a third. Our checks add no k-points between the lines that a note describes, so a value can occasionally be off by several times what they show, above all where many bands cross near an edge, as in a supercell."}, "notes": ["Each mass is that of one parabolic band with as many holes and the same conductivity or Seebeck coefficient.", "While one sign of carrier conducts, the coefficient depends on how the relaxation time changes with energy, and not on its length. The second set of values has scattering in proportion to the density of states, which in doped crystals missed measurements by more, nearly always falling short, and sometimes had the wrong sign.", "The highest power factor is sought among the dopings of 10¹⁷ to 10²¹ per cm³ that give the coefficient the carriers' own sign, and leave the Fermi level within 0.5 eV of the gap.", "Doping only moves the Fermi level in the static crystal's bands, which is crude at 10²¹ per cm³. Phonon drag and polarons are left out, and whether the crystal can be so doped or so heated isn't calculated.", "The remaining notes are on the crystal's structure and ground state.", "The gap in r²SCAN+rVV10 is typically 20 to 30% too narrow, by our tests."], "caution": "Some of these results are doubtful; see the notes after them.", "structure": {"cell": {"a": 4.274, "c": 29.988}, "sites": [["Mg", "2a", 0, 0, 0], ["Mg", "4e", 0, 0, 0.1925], ["Mg", "4e", 0, 0, 0.4041], ["Te", "2c", 0, 0.5, 0.25], ["Se", "4f", 0, 0.5, 0.048], ["Se", "4f", 0, 0.5, 0.6441]], "relaxed_in": "r²SCAN+rVV10", "starting_structure": "a calculated one, made by putting other elements into a structure from the Materials Project or the Crystallography Open Database and relaxing it with the learned potential PET-OMat"}, "values": {"net_doping_per_cm3": [1e+18, 1e+19, 1e+20, 1e+21], "seebeck_coefficient_microvolt_per_K": {"300 K": [628, 431, 241, 66], "600 K": [696, 497, 299, 98], "900 K": [720, 522, 323, 117]}, "seebeck_coefficient_with_scattering_by_density_of_states_microvolt_per_K": {"300 K": [538, 343, 175, 91], "600 K": [678, 481, 291, 125], "900 K": [728, 530, 334, 139]}, "seebeck_coefficient_by_axis_microvolt_per_K": {"a": {"300 K": [628, 431, 241, 66], "600 K": [696, 497, 299, 98], "900 K": [720, 522, 323, 117]}, "c": {"300 K": [null, null, null, null], "600 K": [null, null, null, null], "900 K": [null, null, null, null]}}, "conductivity_over_relaxation_time_1e18_per_ohm_m_s": {"300 K": [0.034, 0.34, 3.3, 31], "600 K": [0.031, 0.31, 3.1, 29], "900 K": [0.03, 0.3, 2.9, 27]}, "conductivity_over_relaxation_time_by_axis_1e18_per_ohm_m_s": {"a": {"300 K": [0.05, 0.5, 5.0, 46], "600 K": [0.047, 0.47, 4.7, 43], "900 K": [0.044, 0.44, 4.4, 41]}, "c": {"300 K": [null, null, null, null], "600 K": [null, null, null, null], "900 K": [null, null, null, null]}}, "fermi_level_below_the_valence_band_top_eV": {"300 K": [-0.11, -0.05, 0.01, 0.13], "600 K": [-0.29, -0.17, -0.05, 0.13], "900 K": [-0.48, -0.3, -0.12, 0.12]}, "conductivity_mass_in_electron_masses": {"300 K": [0.84, 0.84, 0.85, 0.92], "600 K": [0.9, 0.9, 0.9, 0.97], "900 K": [0.95, 0.95, 0.96, 1.0]}, "seebeck_mass_in_electron_masses": {"300 K": [2.8, 2.9, 2.9, 2.3], "600 K": [2.4, 2.4, 2.3, 1.8], "900 K": [1.9, 1.9, 1.9, 1.5]}, "highest_power_factor_over_relaxation_time_1e10_W_per_m_K2_s": {"300 K": 24, "600 K": 39, "900 K": 47}, "doping_at_that_power_factor_per_cm3": {"300 K": 3e+20, "600 K": 4e+20, "900 K": 5e+20}, "seebeck_coefficient_at_that_power_factor_microvolt_per_K": {"300 K": 157, "600 K": 180, "900 K": 188}, "gap_of_these_bands_eV": 2.73}, "ground_state": {"method": "r²SCAN+rVV10", "program": "dft", "energy_above_hull_meV_per_atom": 30, "magnetic_order": "none"}, "notes_on_the_results": {"notes": ["The bands are r²SCAN's, corrected by a fit to HSE06's own levels at 36 k-points. Near the edges the fit misses a point that is left out of it by about 2 meV, on average.", "The bands have a gap of 2.73 eV, against a gap of 2.50 eV in r²SCAN with spin–orbit coupling.", "The sums count the calculated bands' states within 1.2 eV of the band edges, with BoltzTraP2's limit on the Fermi function's argument (fd._FD_XMAX) set to 60. For the second set, our script finds the mean squared velocity at each energy in bins of 0.005 meV, on up to eight randomly shifted k-meshes.", "BoltzTraP2 interpolated the bands from 580 k-points that symmetry leaves distinct, and misses further points near the edges by about 1 meV. The crystal's lattice planes lie up to 15.0 Å apart, so each k-point near a band edge was put on a line of 16 across the zone, at right angles to those planes. As a check, the sums were repeated with lines of half as many, and with a Fourier series that is smoother from one line to the next, each time with other random shifts. That changes the given tables of Seebeck coefficients and conductivities by 1% or less, with a coefficient's size taken as at least 86 μV/K and at most 500. The values along an axis are null wherever it conducts under 2% as well as the best, since the fit's errors of a few meV can exceed the bands' own dispersion along it.", "The values without an axis are for grains of all orientations side by side. It can conduct under 5% as well along c as it does at best, so the coefficient there is of little use."]}, "run_times": {"this_property": ["r²SCAN single point, 2 runs (10 atoms): 10 s (144 k-points) and 12 s (49 k-points) on 4 vCPUs (Intel Xeon).", "r²SCAN single point with band energies, 2 runs (10 atoms, 49 k-points): 10 s (bands at 8 k-points) and 36 s (bands at 34 k-points) on 4 vCPUs.", "r²SCAN+SOC single point with band energies, 9 runs (10 atoms, 49 k-points): from 14 s (bands at 6 k-points) to 53 s (bands at 81 k-points) on 16 vCPUs, summing to 5.4 min.", "r²SCAN+SOC single point with band energies (10 atoms, 49 k-points, bands at 2 k-points): 24 s on 4 vCPUs (AMD EPYC).", "Gaussian-process model of a hybrid's correction to the bands, 3 runs: 2 to 3 s each on 4 vCPUs (AMD EPYC), summing to 7 s.", "HSE06+SOC single point with band energies, 3 runs (10 atoms, 25 k-points, light settings): from 3.3 min (bands at 9 k-points) to 4.9 min (bands at 12 k-points) on 16 vCPUs (AMD EPYC), summing to 12 min.", "BoltzTraP2, band interpolation and Boltzmann transport, 3 runs (10 atoms, 14 bands): from 10 s (305 irreducible k-points) to 25 s (580 irreducible k-points) on 4 vCPUs (AMD EPYC), summing to 50 s.", "Together these used 4.7 vCPU-hours."]}}